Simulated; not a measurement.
{"series": "Fe in place of Al at the dislocations of AlP", "what_changes": "the dislocation", "about": "These values are gathered from the members' own records, and the series may have further members that aren't given here. A pair of members is compared in the methods that have both. The methods disagree on it if two put it in opposite orders, each by more than any stated margin, and it's otherwise too close to tell if one is within that margin. Signs are counted likewise. A percentage is null where the mean size is within the margin. Agreement between methods doesn't show that they're right.", "quantities": [{"quantity": "the binding energy at the best place found, with the Fermi level at mid-gap unless a note says otherwise, in eV (positive for attraction)", "methods_and_checks": ["Plane-wave PAW DFT, on periodic arrays of dislocations 1 to 4 nm apart. r²SCAN relaxed the structures, and the other methods are single points. This kind of calculation missed its small check against measurements. In Si, r²SCAN binds neutral O 44% and neutral B 90% more strongly than measured, and neutral Au 53% more weakly, though measurements average over sites. A weaker check of sites, mostly against images of nitride alloys, passed with 9 of 10: in eight cases in GaN, AlN and diamond (four from one experiment) r²SCAN puts the solute on the observed side of the core, as its size alone would, and in GaN it picks the dislocation that gathers more Al, but not the one that gathers more Mg. Binding energies in other hosts, and the charge levels, are unchecked."], "members": [{"member": "30° Shockley partial (Al core)", "note": "Its charge is +1 at the core and −1 in the perfect crystal. Its Fermi level is 55% of the way up the gap. In HSE06 the clean cell would itself take up charge at that Fermi level, so the neutral line isn't the true reference there. Its record lists other doubts.", "r²SCAN": 1.06, "HSE06": 1.06, "dielectric-dependent r²SCAN hybrid": 1.08}, {"member": "30° Shockley partial (P core)", "note": "Its charge is −1 at the core and 0 in the perfect crystal. In r²SCAN the clean cell would itself take up charge at that Fermi level, so the neutral line isn't the true reference there. Its record lists other doubts."}]}]}